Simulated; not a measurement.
{"formula": "Mg8Ga", "space_group": "I4/mmm", "property": "surface energy and work function", "of": {"face": "(1 1 0)", "terminations": ["Mg2Ga, with 3 Mg at 2.16 Å beneath it as cut", "3 Mg, with 3 Mg at 2.30 Å beneath it as cut"]}, "method": {"name": "r²SCAN on a slab", "program": "dft", "known_error": "In our r²SCAN tests, work functions were 0.2 eV too low on average and up to 0.7 (37 faces of 16 crystals), and five elements' mean surface energies within 21% of measurement; compounds' are untested."}, "notes": ["The surface stress is rough: in our test on one face of a metal, it went from 0.8 to 1.9 N/m with the mesh and the thickness.", "The cut breaks 27.4 Mg–Mg (3.03 to 3.18 Å) and 13.7 Mg–Ga (3.07 Å) bonds per nm², for the two new faces together.", "The slab's two sides differ, so its energy and stress are their means, and any pair of numbers is in the order of the terminations.", "The slab is bare and stoichiometric. A learned potential (PET-OMat) chose its cut and starting positions, from which r²SCAN relaxed it, with its middle held. A reconstruction may have been missed, and no other thickness was tried."], "values": {"mean_surface_energy_J_per_m2": 0.77, "work_function_eV": [3.64, 3.76], "mean_tensile_surface_stress_averaged_over_directions_N_per_m": 0.9, "outer_atoms_move_out_from_slab_middle_A": [{"Mg": 0.13, "Ga": -0.31}, {"Mg": -0.03}]}, "structure": {"cell": {"a": 9.378, "c": 4.41}, "sites": [["Mg", "8h", 0.3384, 0.3384, 0], ["Mg", "8i", 0.3279, 0, 0], ["Ga", "2a", 0, 0, 0]], "relaxed_in": "r²SCAN", "starting_structure": "a calculated one from the Alexandria database", "slab": {"atoms": 18, "thickness_A": 13.3, "surface_cell": {"a": 4.41, "b": 6.99, "gamma": 71.6}}}, "ground_state": {"method": "r²SCAN", "program": "dft", "energy_above_hull_meV_per_atom": 35, "magnetic_order": "none"}, "notes_on_the_results": {"notes": ["Another cut of this face gives 0.81 J/m²."]}, "run_times": {"this_property": ["The learned potential PET-OMat, first guess at the structure, which DFT may not use (9 atoms): 8 s on 4 vCPUs (Intel Xeon).", "The learned potential PET-OMat, screening and relaxations of candidate slabs, 3 runs (at most 112 atoms): from 38 s (1 face) to 2.6 min (12 faces) on 16 vCPUs (Intel Xeon), summing to 4.0 min.", "r²SCAN relaxation in a fixed cell, 5 runs (cell with vacuum, 4 steps): from 14 s (18 atoms, 81 k-points) to 32 s (54 atoms, 20 k-points) on 16 vCPUs, summing to 2.1 min.", "r²SCAN single point, 6 runs: from 20 s (45 atoms, 36 k-points, cell with vacuum) to 46 s (54 atoms, 42 k-points, cell with vacuum) on 16 vCPUs, summing to 3.2 min.", "r²SCAN single point, 3 runs (9 atoms): from 86 s (936 k-points) to 3.4 min (1,040 k-points) on 4 vCPUs (Intel Xeon), summing to 7.2 min.", "Together these used 2.9 vCPU-hours.", "These runs were for 5 cuts of its faces together."]}}